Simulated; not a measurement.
{"formula": "Ca2Ni7", "space_group": "R-3m", "property": "surface energy and work function", "of": {"face": "(1 0 -1 1)", "terminations": ["Ni, with Ca at 0.22 Å, Ni at 0.47 Å and Ca at 0.63 Å beneath it as cut", "Ca, with Ni at 0.25 Å, Ca at 0.41 Å and Ni at 0.96 Å beneath it as cut"]}, "method": {"name": "r²SCAN on a slab", "program": "dft", "known_error": "In our r²SCAN tests on four faces of Fe and Ni, work functions were 0.25 to 1.0 eV too low, and Fe's mean surface energy matched measurement; other magnets' are untested."}, "notes": ["The slab was started in the crystal's magnetic order, and no other was tried at the face.", "The surface stress is rough: in our test on one face of a metal, it went from 0.8 to 1.9 N/m with the mesh and the thickness.", "The moments are sizes, for each element's outermost atoms, however deep those lie. Each is within a sphere whose radius is about 0.4 of its atom's shortest bond, so a change in that bond at the face changes the value by that alone.", "The slab's two sides differ, so its energy and stress are their means, and any pair of numbers is in the order of the terminations.", "The slab is bare and stoichiometric. A learned potential (PET-OMat) chose its cut and starting positions, from which r²SCAN relaxed it, with its middle held. A reconstruction may have been missed, and no other thickness was tried.", "The remaining notes are on the crystal's structure and ground state.", "r²SCAN can give a metal moments that are too large, or that the real one lacks, and can choose the wrong order."], "caution": "The crystal's structure or ground state is in some doubt; see the notes after the results.", "structure": {"cell": {"a": 4.935, "c": 35.652}, "sites": [["Ca", "6c", 0, 0, 0.352], ["Ca", "6c", 0, 0, 0.4488], ["Ni", "3a", 0, 0, 0], ["Ni", "6c", 0, 0, 0.1122], ["Ni", "6c", 0, 0, 0.2217], ["Ni", "9d", 0.5, 0, 0.5], ["Ni", "18h", 0.1659, 0.8341, 0.9419]], "relaxed_in": "r²SCAN", "starting_structure": "a calculated one from the Materials Project", "slab": {"atoms": 54, "thickness_A": 12.7, "surface_cell": {"a": 4.93, "b": 12.22, "gamma": 101.6}}}, "values": {"mean_surface_energy_J_per_m2": 1.55, "work_function_eV": [3.18, 2.95], "mean_tensile_surface_stress_averaged_over_directions_N_per_m": 1.9, "outer_atoms_move_out_from_slab_middle_A": [{"Ni": -0.23}, {"Ca": -0.09}], "moment_within_spheres_of_topmost_atoms_μB": [{"Ni": 0.77}, {"Ni": 0.49}], "their_moment_within_spheres_in_the_crystal_μB": [{"Ni": 0.61}, {"Ni": 0.47}]}, "ground_state": {"method": "r²SCAN", "program": "dft", "energy_above_hull_meV_per_atom": 0, "magnetic_order": "ferromagnetic", "kind_of_order_is_decided_in_this_method": false}, "notes_on_the_results": {"notes": ["The cut breaks 40.6 Ca–Ni (2.84 to 3.20 Å), 20.3 Ni–Ni (2.38 to 2.85 Å) and 5.1 Ca–Ca (3.14 to 3.65 Å) bonds per nm², for the two new faces together.", "Another cut of this face gives 1.55 J/m², as the mean of its two sides.", "The remaining notes are on the crystal's structure and ground state.", "The magnetic order is undecided, since the lowest states are too close to rank with confidence."]}, "run_times": {"this_property": ["The learned potential PET-OMat, first guess at the structure, which DFT may not use (18 atoms): 9 s on 4 vCPUs (Intel Xeon).", "The learned potential PET-OMat, screening and relaxations of candidate slabs, 3 runs (at most 96 atoms): from 56 s (1 face) to 3.6 min (13 faces) on 16 vCPUs (AMD EPYC), summing to 5.5 min.", "r²SCAN relaxation in a fixed cell, 2 runs (spin-polarised, cell with vacuum, 4 steps): 42 s (18 atoms, 64 k-points) and 73 s (36 atoms, 40 k-points) on 16 vCPUs (AMD EPYC).", "r²SCAN single point (18 atoms, 121 k-points, spin-polarised, cell with vacuum): 97 s on 4 vCPUs (Intel Xeon 6975P-C).", "r²SCAN single point, 4 runs (spin-polarised): from 60 s (18 atoms, 726 k-points) to 5.7 min (36 atoms, 462 k-points) on 16 vCPUs (AMD EPYC), summing to 11 min.", "r²SCAN relaxation in a fixed cell, 3 runs (54 atoms, 24 k-points, spin-polarised, cell with vacuum): from 4.7 min (4 steps) to 8.5 min (5 steps) on 16 vCPUs (AMD EPYC), summing to 20 min.", "r²SCAN single point, 4 runs (spin-polarised): from 3.1 min (18 atoms, 880 k-points) to 9.1 min (54 atoms, 55 k-points, cell with vacuum) on 16 vCPUs (AMD EPYC), summing to 28 min.", "Together these used 18 vCPU-hours.", "These runs were for 5 cuts of its faces together."]}}